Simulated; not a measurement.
{"formula": "Co5Ir", "space_group": "Cmmm", "property": "magnetocrystalline anisotropy and orbital moments", "method": {"name": "r²SCAN with spin–orbit coupling, in the projected form, by second variation, summed by tetrahedra", "program": "dft", "known_error": "On 20 ferromagnetic metals in our tests, given their measured structures and orders, it had the measured easy direction for 16 and the anisotropy constant within a factor of two for 10, but another order can reverse its sign. r²SCAN has no unique form for spins that can tilt. On 60 random magnets with small cells, in the DFT code but with smearing, older PAW data and coarser k-meshes, the spin–orbit part in its multicollinear form, which we trust less, differed from the projected form's by a median of 21%, and had the other sign for 6. In the projected form, second variation came within 10% of self-consistent runs for 56 of the 58 of those that had both."}, "notes": ["The anisotropy field is 2K/M, the magnetic hardness is √(K/μ₀M²), and the bound on the energy product is for a coercivity as large as that field.", "With so heavy an element, second variation can be a third off a self-consistent result.", "The anisotropy is for 0 K, and includes the dipolar energy. We haven't tested the orbital moments against measurements.", "An element's sites are numbered as they come in the structure.", "The remaining notes are on the crystal's structure and ground state.", "The magnetic orders were compared without spin–orbit coupling, which is strong on Ir, and can change which is lowest.", "r²SCAN can give a metal moments that are too large, or that the real one lacks, and can choose the wrong order."], "structure": {"cell": {"a": 3.612, "b": 10.766, "c": 3.589}, "sites": [["Co", "2a", 0, 0, 0], ["Co", "4i", 0, 0.3292, 0], ["Co", "4j", 0, 0.1697, 0.5], ["Ir", "2c", 0.5, 0, 0.5]], "relaxed_in": "r²SCAN", "starting_structure": "a calculated one from the Alexandria database"}, "values": {"anisotropy_constant_MJ_per_m3": 4.59, "anisotropy_energy_meV_per_magnetic_atom": 0.4, "easy_axis": "b", "hard_axis": "a", "direction_is_clear_of_the_k_point_error": true, "anisotropy_field_T": 6.6, "magnetic_hardness_parameter": 1.36, "bound_on_the_energy_product_kJ_per_m3": 616, "spin_magnetisation_T": 1.76, "orbital_moments_μB": {"spins along b": {"Co1": 0.095, "Co2": 0.082, "Co3": 0.078, "Ir": 0.136}, "spins along c": {"Co1": 0.087, "Co2": 0.08, "Co3": 0.085, "Ir": 0.142}}}, "ground_state": {"method": "r²SCAN", "program": "dft", "energy_above_hull_meV_per_atom": null, "magnetic_order": "ferromagnetic"}, "notes_on_the_results": {"notes": ["Spin–orbit coupling is added to the collinear state by second variation. In r²SCAN the spin moments within atomic spheres are Co1 2.06, Co2 2.05, Co3 2.03, Ir 0.83 μB. The magnetic atoms are taken to be those of Co1, Co2 and Co3.", "The easiest direction is b. Spins along c cost 0.400 meV per magnetic atom more, and along a, the hardest, 0.500. The barrier between the first two is K = 4.59 MJ/m³, to within about 0.17 from the k-points and how they are summed.", "In meV per magnetic atom, the energy along c less that along b is made of +0.41 from spin–orbit coupling in second variation with smearing, −0.01 from removing the smearing and +0.00 from the dipolar fields between the atoms (without a sample's shape). Half the change in each element's spin–orbit energy is Co −0.11, Ir +0.50. That splits what two elements cause together equally between them, and would add up to the first part if second order were exact.", "Orbital moments are means over a site's atoms, projected on orthogonalised (Löwdin) atomic orbitals, in second variation, and positive where parallel to the atom's spin.", "The dipolar part is summed over the spin density of the run without spin–orbit coupling. It leaves out each atom's field on itself, taking an atom to be all the points that lie nearest to it.", "In its projected form, r²SCAN sees the spin density only along the direction that is being tested, so a tilt of the spins away from that direction has no exchange field.", "The finest k-mesh has 17,820 points. The directions' energies are summed on it by tetrahedra, which have no smearing but converge more slowly with the k-mesh. The density, the spin and orbital moments and the elements' shares have a Gaussian smearing of 0.1 eV. The PAW data and the cutoff, of 627 eV, are the defaults of the DFT code.", "The remaining notes are on the crystal's structure and ground state.", "The energy above the hull isn't given."]}, "run_times": {"this_property": ["r²SCAN single point (6 atoms, 660 k-points, spin-polarised): 24 s on 4 vCPUs (Intel Xeon).", "NumPy and SciPy, dipolar sum over the spin density: 2 s on 4 vCPUs (Intel Xeon).", "r²SCAN single point with force-theorem magnetic anisotropy, continued from the converged state, 2 runs (6 atoms, 660 k-points, spin-polarised): 3.9 min (5,280-point k-mesh for the non-self-consistent bands) and 9.5 min (17,820-point k-mesh for the non-self-consistent bands) on 4 vCPUs (Intel Xeon).", "Together these used 55 vCPU-minutes."]}}